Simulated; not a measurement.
{"formula": "ZrFe2", "space_group": "Fd-3m", "property": "relaxed structure and ground state", "method": {"name": "PBE0", "program": "dft", "in_general": "The crystal is relaxed with density functional theory in a plane-wave PAW code, using PBE0, a hybrid functional with a quarter of exact exchange, with spin. DFT starts from a learned potential's guess (PET-MAD or PET-OMat) where that lies near the starting structure, and from the starting structure too where the guess goes far. A few collinear magnetic orders are tried wherever a moment survives, and the relaxation keeps the starting symmetry unless such an order lowers it. All this is at 0 K, for perfectly ordered crystals, without zero-point energy, spin–orbit coupling, a Hubbard U or long-range dispersion forces. Here r²SCAN relaxes each crystal first and searches its magnetic orders. PBE0 then relaxes it again on a coarser k-mesh, and its energy is corrected to the usual mesh by the change that r²SCAN shows between the two. In HSE06, where we tested it, that leaves an error of about 2 meV per atom in an insulator, and up to 20 in a metal. Where both functionals give a crystal no moments and a gap of over 0.15 eV, and r²SCAN shows that the coarser mesh displaces its structure, that is corrected in the same way.", "caveats": ["In a magnetic alloy or element, PBE0 has several states of the d orbitals, and one of lower symmetry may lie below this one. In our tests in HSE06 one did in four of eight such metals, by 0.04 to 0.21 eV per atom. Opposed spins can themselves lower the symmetry and reach such a state, so the difference between the two orders may be off by as much."]}, "notes": ["In a magnetic alloy or element, PBE0 has several states of the d orbitals, and one of lower symmetry may lie below this one. In our tests in HSE06 one did in four of eight such metals, by 0.04 to 0.21 eV per atom. Opposed spins can themselves lower the symmetry and reach such a state, so the difference between the two orders may be off by as much.", "PBE0 began from r²SCAN's result, and ran on a coarser k-mesh. Its energy is corrected to the usual mesh by the change that r²SCAN shows between the two, which in a metal leaves it uncertain by 5 to 20 meV per atom."], "values": {"volume_Å3_per_atom": 15.67, "density_g_per_cm3": 7.17, "formation_energy_eV_per_atom": -0.154, "band_gap_eV": 0.0, "magnetic_order": "ferrimagnetic", "net_spin_moment_μB_per_formula_unit": 3.91, "largest_atomic_spin_moment_μB": 3.0}, "structure": {"origin_choice": 2, "cell": {"a": 7.219}, "sites": [["Zr", "8a", 0.125, 0.125, 0.125], ["Fe", "16d", 0.5, 0.5, 0.5]], "relaxed_in": "PBE0", "starting_structure": "a measured one from the Crystallography Open Database", "before_relaxation": {"space_group": "Fd-3m", "origin_choice": 2, "cell": {"a": 7.087}, "sites": [["Zr", "8a", 0.125, 0.125, 0.125], ["Fe", "16d", 0.5, 0.5, 0.5]]}}, "measured": ["Measured at an unlisted temperature: a = 7.087 Å (Brückner et al., Physica Status Solidi 23, 475, 1967; COD 1523305). The relaxed volume is 5.7% larger."], "notes_on_the_results": {"notes": ["Relaxed ZrFe₂: space group Fd-3m, 6 atoms in the primitive cell, 15.67 Å³ per atom, 7.17 g/cm³", "Neighbours: Zr has 12 Fe at 2.99 Å and 4 Zr at 3.13 Å. Fe has 6 Fe at 2.55 Å and 6 Zr at 2.99 Å [icosahedron].", "Formation energy: −0.154 eV per atom, from hcp Zr (space group P6_3/mmc) and ferromagnetic bcc Fe (space group Im-3m).", "Magnetism: ferrimagnetic, with a net moment of 3.91 μB per formula unit (μ₀M = 0.968 T). The moments within atomic spheres, whose radii are about 0.4 of each atom's shortest bond and so grow with it, are Zr −0.98, Fe 3.00 μB. r²SCAN searched the magnetic orders from seven collinear starts, and its best with opposed spins was then relaxed in PBE0 too. In PBE0 that lies 175 meV per Fe above parallel spins, give or take 30 on these k-meshes. In r²SCAN itself, the best order with opposed spins lies 151 meV per Fe above parallel spins.", "r²SCAN had relaxed the crystal to 14.92 Å³ per atom.", "Band gap (PBE0): none, so it is a metal."]}, "run_times": {"this_calculation": ["r²SCAN single point, 2 runs (6 atoms, spin-polarised): 13 s (5×5×5 k-mesh) and 16 s (7×7×7 k-mesh, light settings) on 4 vCPUs (AMD EPYC).", "r²SCAN relaxation (6 atoms, 432 k-points, spin-polarised, 5 steps): 20 s on 4 vCPUs (AMD EPYC).", "r²SCAN relaxation, 3 runs (12 atoms, spin-polarised): from 12 s (256 k-points, 5 steps) to 37 s (216 k-points, 7 steps) on 16 vCPUs, summing to 62 s.", "r²SCAN single point, 12 runs: from 7 s (6 atoms, 128 k-points, spin-polarised) to 52 s (12 atoms, 216 k-points, spin-polarised, light settings) on 4 vCPUs (AMD EPYC), summing to 4.2 min.", "r²SCAN single point, 2 runs (12 atoms, 500 k-points, spin-polarised): 14 to 17 s each on 16 vCPUs.", "PBE0 single point, 3 runs (spin-polarised): from 34 s (6 atoms, 128 k-points) to 6.7 min (12 atoms, 64 k-points) on 16 vCPUs, summing to 10 min.", "PBE0 single point (12 atoms, 64 k-points, spin-polarised): 1.9 min on 16 vCPUs (AMD EPYC).", "PBE0 relaxation (6 atoms, 128 k-points, spin-polarised, 5 steps): 2.3 min on 16 vCPUs (AMD EPYC).", "PBE0 relaxation (12 atoms, 64 k-points, spin-polarised, 10 steps): 6.3 min on 16 vCPUs (AMD EPYC).", "Together these used 6.3 vCPU-hours."]}}